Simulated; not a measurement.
{"formula": "Ca3Ga2Si3O12", "space_group": "Ia-3d", "property": "lattice thermal conductivity", "of": {"temperature_K": 600}, "method": {"name": "the phonons' Boltzmann equation with three-phonon, four-phonon and isotope scattering, and wave-like tunnelling between branches, on forces from r²SCAN", "program": "The DFT code, phono3py 4.13 and FourPhonon 1.3, with our own scripts for the force constants and the isotopes' scattering", "known_error": "In our test of r²SCAN near 300 K on 44 crystals that are bonded in three dimensions, it lay typically 13% above single crystals' measured values and 50% above polycrystals', and one in ten was off by a factor of 2. Our tests used an earlier version of our scripts."}, "notes": ["The crystal is taken as perfectly ordered, and any mixing of its elements on one kind of site, as in a solid solution, would usually lower the conductivity, and greatly if their masses differ widely.", "The conductivity is a mean over directions, for the perfect lattice as it is at 0 K, whether or not that survives to this temperature.", "The force constants were fitted to the forces in 18 randomly displaced supercells, with Born charges found by perturbation theory with r²SCAN.", "The strongest bonds set the cubic forces' share, which says little of a loosely held atom.", "The carriers' medians are weighted by the heat that each mode carries, and that of the free path needn't be the product of the other two. These medians follow whichever modes still carry the heat, so more scattering can raise them.", "Branches are counted from the lowest at each wavevector.", "The phonons' mesh has 125 wavevectors, and a listed mode's share of the heat is that of all its equivalent wavevectors together. The modes nearest Γ also stand for the longer waves that the mesh misses, so their shares, and those of the lowest frequencies, depend on the mesh.", "Tunnelling between branches is in the conductivity, and is left out of the shares of the heat and of the medians.", "The grains' walls are taken to scatter every phonon.", "Wavevectors q are in the reciprocal axes of the conventional cell.", "The remaining notes are on the crystal's structure and ground state.", "The gap in r²SCAN is typically 20 to 30% too narrow, by our tests."], "values": {"conductivity_W_per_m_K": 4.4, "isotopically_pure_conductivity_W_per_m_K": 4.5, "conductivity_in_100_nm_grains_W_per_m_K": 3.5, "frequency_below_which_heat_is_carried_in_100_nm_grains_cm-1": {"50%": 91, "90%": 262}, "percent_of_heat_by_the_lowest_three_branches_in_100_nm_grains": 64, "lattice_thermal_diffusivity_mm2_per_s": 1.3, "isochoric_heat_capacity_MJ_per_m3_K": 3.44, "heat_carriers": {"median_free_path_nm": 25, "median_speed_km_per_s": 4.5, "median_lifetime_ps": 5.5, "percent_of_heat_capacity_that_carries_half_the_heat": 0.34}, "frequency_below_which_heat_is_carried_cm-1": {"50%": 65, "90%": 217}, "percent_of_heat_by_frequency_cm-1": {"0 to 50": 21, "50 to 100": 44, "100 to 150": 20, "150 to 200": 4, "200 to 250": 3, "250 to 300": 3, "300 to 350": 1, "over 350": 4}, "percent_of_heat_by_branch": {"1": 29, "2": 18, "3": 27, "4": 2, "5": 3, "6": 1, "7 to 240": 21}, "modes_that_carry_the_most_heat": [{"branch": 3, "at": "q = (1/5, 1/5, 0)", "equivalent_wavevectors": 12, "frequency_cm-1": 65, "speed_km_per_s": 8.0, "lifetime_ps": 9.2, "percent_of_heat": 15.9}, {"branch": 1, "at": "q = (1/5, 1/5, 0)", "equivalent_wavevectors": 12, "frequency_cm-1": 36, "speed_km_per_s": 4.5, "lifetime_ps": 26, "percent_of_heat": 14.5}, {"branch": 3, "at": "q = (2/5, 1/5, 1/5)", "equivalent_wavevectors": 24, "frequency_cm-1": 109, "speed_km_per_s": 7.3, "lifetime_ps": 3.2, "percent_of_heat": 6.8}, {"branch": 2, "at": "q = (1/5, 1/5, 0)", "equivalent_wavevectors": 12, "frequency_cm-1": 39, "speed_km_per_s": 4.8, "lifetime_ps": 9.6, "percent_of_heat": 6.1}, {"branch": 1, "at": "q = (2/5, 1/5, 1/5)", "equivalent_wavevectors": 24, "frequency_cm-1": 63, "speed_km_per_s": 4.4, "lifetime_ps": 6.2, "percent_of_heat": 4.8}, {"branch": 2, "at": "q = (2/5, 1/5, 1/5)", "equivalent_wavevectors": 24, "frequency_cm-1": 65, "speed_km_per_s": 4.5, "lifetime_ps": 4.5, "percent_of_heat": 3.7}, {"branch": 1, "at": "q = (3/5, 1/5, 0)", "equivalent_wavevectors": 24, "frequency_cm-1": 78, "speed_km_per_s": 4.0, "lifetime_ps": 5.7, "percent_of_heat": 3.3}, {"branch": 1, "at": "q = (2/5, 0, 0)", "equivalent_wavevectors": 6, "frequency_cm-1": 51, "speed_km_per_s": 4.4, "lifetime_ps": 13, "percent_of_heat": 2.9}], "heat_capacity_weighted_anharmonic_linewidth_percent_of_frequency": 2.5, "cubic_forces_at_classical_thermal_displacements_percent_of_harmonic": 19, "four_phonon_percent_of_heat_carrying_phonons_scattering": 6, "tunnelling_percent_of_conductivity": 31}, "structure": {"cell": {"a": 11.982}, "sites": [["Ca", "24c", 0.125, 0, 0.25], ["Ga", "16a", 0, 0, 0], ["Si", "24d", 0.375, 0, 0.25], ["O", "96h", 0.0388, 0.0477, 0.6542]], "relaxed_in": "r²SCAN", "starting_structure": "a calculated one from the Materials Project"}, "ground_state": {"method": "r²SCAN", "program": "dft", "energy_above_hull_meV_per_atom": 0, "magnetic_order": "none"}, "notes_on_the_results": {"notes": ["The isotopes' scattering is by Tamura's formula, with each atom's density of modes from our own sum over 4,166 wavevectors, in place of phono3py's widths. The Boltzmann equation's time includes two further solutions that were made as checks.", "The conductivity may not be converged, since the mesh of phonons has only 125 wavevectors.", "The conductivity would be 5% higher without four-phonon scattering, and unchanged in the relaxation-time approximation.", "Our own correction for the longest sound waves, which phono3py's mesh samples poorly, gives 14% of the conductivity.", "Tunnelling isn't calculated again for the mean values without four-phonon scattering, with one isotope of each element and in grains, but is held at 1.4 W/(m K).", "By the fitted force constants, the lowest optical mode at Γ is 130 cm⁻¹, with 44% of its kinetic energy on Ca, 41% on Ga and 12% on O; and the lowest mode of the waves that double the cell, at N, is 87 cm⁻¹, moving the atoms mostly across the wavevector, with 31% of its kinetic energy on Ga, 31% on O, 25% on Ca and 13% on Si.", "A separate calculation of its harmonic spectrum, by frozen waves, found no imaginary mode at its own wavevectors."]}, "run_times": {"this_property": ["Drawing of randomly displaced supercells: 5 s on 4 vCPUs (Intel Xeon).", "r²SCAN single point, 22 runs: from 21 s (320 atoms, 1 k-point) to 1.9 min (400 atoms, 2 k-points) on 16 vCPUs (AMD EPYC), summing to 22 min.", "r²SCAN DFPT permittivity and Born charges with their ground state (80 atoms, 3×3×3 k-mesh, further k-points of its own for the field's response): 94 s on 16 vCPUs (AMD EPYC).", "phono3py and FourPhonon, phonon Boltzmann transport with three-phonon scattering and randomly sampled four-phonon processes, after a fit of force constants to given forces (80 atoms, 125 three-phonon q-points): 13 min on 32 vCPUs (AMD EPYC).", "Together these used 13 vCPU-hours."]}}